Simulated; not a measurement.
{"formula": "C5H6ClN3O", "space_group": "Pnma", "property": "electric field gradients and quadrupole couplings", "method": {"name": "r²SCAN+rVV10", "program": "dft", "known_error": "In our tests on 74 crystals, 83 quadrupole couplings of various elements lay typically 10% from the measured ones, and within 25% four times in five, though small ones can be far off."}, "notes": ["The gradients are for atoms at rest. Vzz is the tensor's principal value of largest size. A coupling is the size of eQVzz/h, for the isotope's tabulated quadrupole moment Q (Stone, IAEA, INDC(NDS)-0833, 2021). A site's number counts its element's sites in the structure's order.", "Our tests had no ²H, and no ¹⁴N in a molecule. Where water or a CH₃, NH₃ or NH₄ group turns, a measured coupling is an average, and can be far smaller.", "The remaining notes are on the crystal's structure and ground state.", "In a crystal of molecules, the gap in r²SCAN+rVV10 was typically 35 to 45% narrower than by G₀W₀ in our tests."], "structure": {"cell": {"a": 7.514, "b": 6.434, "c": 13.621}, "sites": [["C", "4c", 0.0992, 0.25, 0.2411], ["C", "4c", 0.1075, 0.25, 0.0682], ["C", "4c", 0.1119, 0.25, 0.9056], ["C", "4c", 0.1524, 0.25, 0.5168], ["C", "4c", 0.3498, 0.25, 0.5166], ["H", "4c", 0.099, 0.25, 0.5909], ["H", "4c", 0.1998, 0.25, 0.2984], ["H", "8d", -0.0165, 0.6112, 0.7549], ["H", "8d", 0.1042, 0.1138, 0.477], ["O", "4c", 0.1995, 0.25, 0.1503], ["N", "4c", 0.2074, 0.25, 0.9864], ["N", "4c", 0.4304, 0.25, 0.4291], ["N", "4c", 0.4358, 0.25, 0.6029], ["Cl", "4c", 0.23, 0.25, 0.7967]], "relaxed_in": "r²SCAN+rVV10", "starting_structure": "a measured one from the Crystallography Open Database"}, "values": {"sites": {"C1": {"Vzz_1e21_V_per_m2": 5.5, "asymmetry": 0.1}, "C2": {"Vzz_1e21_V_per_m2": 2.43, "asymmetry": 0.73}, "C3": {"Vzz_1e21_V_per_m2": -2.51, "asymmetry": 0.63}, "C4": {"Vzz_1e21_V_per_m2": 1.03, "asymmetry": 0.51}, "C5": {"Vzz_1e21_V_per_m2": 4.17, "asymmetry": 0.59}, "H1": {"Vzz_1e21_V_per_m2": 2.82, "asymmetry": 0.03, "isotope": "2H", "quadrupole_coupling_size_MHz": 0.195, "highest_NQR_line_MHz": 0.148}, "H2": {"Vzz_1e21_V_per_m2": 2.67, "asymmetry": 0.11, "isotope": "2H", "quadrupole_coupling_size_MHz": 0.185, "highest_NQR_line_MHz": 0.143}, "H3": {"Vzz_1e21_V_per_m2": 2.74, "asymmetry": 0.1, "isotope": "2H", "quadrupole_coupling_size_MHz": 0.189, "highest_NQR_line_MHz": 0.146}, "H4": {"Vzz_1e21_V_per_m2": 2.79, "asymmetry": 0.04, "isotope": "2H", "quadrupole_coupling_size_MHz": 0.193, "highest_NQR_line_MHz": 0.146}, "O": {"Vzz_1e21_V_per_m2": 15.8, "asymmetry": 0.39, "isotope": "17O", "quadrupole_coupling_size_MHz": 9.79, "highest_NQR_line_MHz": 2.85}, "N1": {"Vzz_1e21_V_per_m2": -7.93, "asymmetry": 0.2, "isotope": "14N", "quadrupole_coupling_size_MHz": 3.92, "highest_NQR_line_MHz": 3.14}, "N2": {"Vzz_1e21_V_per_m2": -8.0, "asymmetry": 0.14, "isotope": "14N", "quadrupole_coupling_size_MHz": 3.95, "highest_NQR_line_MHz": 3.1}, "N3": {"Vzz_1e21_V_per_m2": -8.0, "asymmetry": 0.12, "isotope": "14N", "quadrupole_coupling_size_MHz": 3.96, "highest_NQR_line_MHz": 3.08}, "Cl": {"Vzz_1e21_V_per_m2": 34.4, "asymmetry": 0.25, "Vzz_axis": "towards a neighbouring C", "isotope": "35Cl", "quadrupole_coupling_size_MHz": 67.9, "highest_NQR_line_MHz": 34.3}}}, "ground_state": {"method": "r²SCAN+rVV10", "program": "dft", "energy_above_hull_meV_per_atom": 288, "magnetic_order": "none"}, "notes_on_the_results": {"notes": ["By Löwdin's projections, Cl's p orbital along the axis of Vzz holds 1.25 electrons, and the two across it 1.91 each on average. These counts move charge from anions to cations, so they compare only between sites with like neighbours, and to about 0.03 electron. In our tests such counts followed large changes of a gradient, but not always those of about 10%."]}, "run_times": {"this_property": ["r²SCAN+rVV10 single point with electric field gradients (64 atoms, 64 k-points): 19 s on 16 vCPUs (Intel Xeon).", "r²SCAN+rVV10 single point (64 atoms, 64 k-points): 37 s on 16 vCPUs (Intel Xeon).", "Together these used 15 vCPU-minutes."]}}